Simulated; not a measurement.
{"material": "amorphous Si₆₃Al₃₇ oxynitride with 37% N", "nominal_atomic_percent": {"Al": 14.62, "N": 22.38, "O": 38.12, "Si": 24.88}, "how_its_cells_were_made": "The learned potential PET-MAD-S 1.6 cooled 6 melts of about 101 atoms (starting temperature 3900 to 4200 K) at 85 to 92 K/ps, with its pressure corrected to DFT's, to 45% of their starting temperature, and then to 300 K in a few ps. VASP, in r²SCAN+rVV10 without spin, then relaxed each glass's atoms and volume at 0 K. Springs kept the hot anions from pairing. So fast a quench leaves more disorder than a real glass has, and the composition may really crystallise or unmix.", "cell": "Number 2 of 6. One cell's values scatter about the glass's.", "atoms_in_the_cell": {"Al": 15, "N": 23, "O": 38, "Si": 25}, "structure": {"method": "A learned potential's quench, last relaxed in r²SCAN+rVV10 by our DFT code.", "cubic_cell_side_angstrom": 10.5, "positions_angstrom": {"Al": [[6.62, 2.64, 7.41], [3.77, 7.75, 3.19], [1.53, 9.44, 7.31], [6.69, 4.15, 5.02], [2.94, 3.23, 5.97], [5.5, 5.69, 7.55], [4.33, 7.77, 8.92], [7.41, 6.76, 3.58], [8.83, 10.44, 8.22], [8.57, 4.15, 9.47], [0.71, 8.33, 4.64], [2.77, 2.47, 0.84], [3.77, 0.99, 6.85], [5.67, 10.37, 9.51], [8.81, 6.73, 0.36]], "N": [[1.87, 1.66, 6.26], [0.73, 3.36, 8.26], [2.34, 4.18, 0.16], [10.24, 2.11, 4.75], [1.75, 9.8, 0.87], [5.38, 1.19, 8.07], [1.02, 1.86, 0.2], [1.41, 5.97, 8.26], [8.08, 9.09, 7.17], [9.57, 1.29, 7.22], [10.31, 9.32, 3.11], [7.21, 2.32, 5.57], [1.41, 0.46, 8.46], [4.78, 5.09, 1.08], [4.3, 1.7, 5.11], [7.99, 5.34, 4.6], [1.93, 0.57, 3.63], [3.89, 2.01, 2.21], [4.09, 7.18, 7.14], [2.77, 7.17, 10.37], [4.17, 5.66, 8.9], [9.9, 3.84, 0.18], [7.77, 8.45, 4.14]], "O": [[8.1, 9.54, 1.5], [10.23, 4.73, 6.2], [5.47, 3.53, 9.49], [2.26, 3.17, 4.19], [3.38, 6.03, 3.15], [2.05, 8.4, 3.32], [3.91, 9.38, 9.7], [8.54, 7.15, 2.11], [7.57, 0.15, 9.53], [0.6, 9.9, 5.73], [1.05, 8.5, 8.72], [8.6, 0.18, 5.01], [7.42, 5.09, 0.05], [6.93, 6.59, 7.61], [0.51, 2.73, 2.39], [10.11, 7.07, 4.97], [8.86, 1.47, 1.2], [4.13, 8.64, 1.74], [7.84, 2.96, 8.54], [9.85, 10.32, 9.95], [6.39, 2.95, 1.36], [0.04, 6.82, 0.13], [0.06, 4.8, 3.78], [3.35, 9.75, 6.85], [5.93, 8.62, 8.85], [6.18, 10.26, 5.55], [5.9, 4.21, 6.69], [9.34, 5.4, 8.55], [5.39, 4.22, 3.82], [2.9, 4.92, 6.28], [1.94, 7.97, 6.0], [4.35, 8.42, 4.68], [3.61, 1.71, 10.05], [3.58, 2.81, 7.62], [5.73, 0.5, 0.67], [8.21, 7.79, 9.64], [6.23, 1.13, 3.22], [5.79, 6.67, 3.0]], "Si": [[7.38, 7.97, 8.28], [0.58, 3.31, 3.87], [1.01, 0.24, 10.07], [0.94, 3.53, 9.94], [8.47, 0.11, 0.4], [5.99, 1.2, 4.82], [4.46, 2.38, 8.92], [6.05, 4.2, 0.39], [0.14, 4.92, 7.74], [3.13, 8.79, 0.53], [8.88, 1.62, 5.67], [10.12, 2.47, 1.11], [8.77, 8.75, 2.78], [1.35, 9.73, 2.58], [3.2, 1.74, 3.71], [4.81, 5.37, 2.82], [0.95, 0.85, 5.04], [7.65, 9.45, 5.5], [5.54, 1.6, 1.82], [3.54, 8.32, 6.01], [1.16, 7.12, 9.54], [2.96, 5.88, 7.57], [9.63, 5.56, 4.92], [3.46, 5.46, 10.5], [0.71, 1.77, 7.6]]}}, "density": {"method": "The volume that VASP's r²SCAN+rVV10 gave after the learned potential's quench.", "known_error": "It was 4% from the measured density (root mean square) in 45 oxide glasses and dense films.", "g_per_cm3": 2.92}, "thermal_conductivity": {"method": "Calculated by the harmonic theory of Allen and Feldman, in r²SCAN+rVV10 without spin, by our plane-wave PAW DFT code. That relaxed the cell's atoms again at its volume, to 0.003 eV/Å, and found its force constants by perturbation theory, at 500 eV and Γ. They were interpolated to 4×4×4 wavevectors, with the long-ranged forces of the Born charges. A mode's diffusivity sums its couplings to the others by the heat flux, and we gave that sum's delta function a Gaussian's standard deviation of 1.6 meV, which is four spacings of the lower half of the modes. The modes have Bose–Einstein statistics, and the structure is frozen at every temperature. Anharmonicity, the long free paths of sound waves, any electrons' heat and a film's interfaces are left out.", "known_error": "It usually reads low, and it failed its check on films. For about 55 bulk oxide glasses at room temperature, it gave a median 0.8 of the measured value, and 0.65 to 1.1 for eight in ten. About a quarter of those were measured as diffusivities, which we multiplied by our own heat capacities. For 19 oxide and nitride films the median was 0.8 too, but that range was 0.5 to 1.6, and it predicted the changes between one laboratory's films no better than assuming none. In–Zn and In–Ga–Zn oxides read 0.45 to 0.75, and no oxide of Hf or Zr could be checked. Other temperatures are nearly unchecked, and the cold values can be much lower still, as Si₃N₄'s was at 100 K.", "at_300_k_w_per_m_k": 1.21, "along_x_y_and_z_at_300_k_w_per_m_k": [1.14, 1.11, 1.38], "by_temperature_w_per_m_k": {"100 K": 0.471, "150 K": 0.739, "200 K": 0.943, "250 K": 1.09, "300 K": 1.21, "400 K": 1.36, "500 K": 1.45, "600 K": 1.51}}, "dielectric_response": {"method": "Perturbation theory in r²SCAN+rVV10 by our DFT code, on a shifted 2×2×2 mesh, with the ions' part from the harmonic modes at Γ. One soft mode can dominate that part in a cell.", "known_error": "These weren't themselves checked against measurements. In 356 oxide cells both constants were a median 2% above those of a method in VASP, whose static constant erred by about 25% against measured oxides. That one was 1.6 to 1.8 times too high for five of nine films with much La or Zr, and only 0.4 to 0.6 of the four highest measured constants, those of Nb₂O₅, SrTa₂O₆, LaLuO₃ and a bismuth borate.", "electronic_dielectric_constant": 3.13, "static_dielectric_constant": 7.51, "mean_born_charges_e": {"Al": 2.81, "N": -2.22, "O": -1.86, "Si": 3.18}}, "run_times": ["r²SCAN+rVV10 relaxation, perturbation theory with a field and Allen–Feldman sums in our DFT code (101 atoms): 363 s on 16 vCPUs (AMD EPYC)."]}